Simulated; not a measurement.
{"material": "amorphous SiO₂/largely crystalline HfO₂ with an oxide layer of 75% Ho and 25% Gd", "family": "dipole layers between amorphous silica and largely crystalline hafnia", "design": {"dopant": "Ho", "codopant": "Gd", "share": 25}, "added_cations_1e14_per_cm2": {"Gd": 1.81, "Ho": 5.44}, "method": "Learned potentials made this structure. NEP89 quenched the two films, and PET-MAD relaxed them, and then, with every mass set to 25 u, melted the middle of the stack at 5000 K, held it at 3200 K for 4.5 ps, cooled it to 1400 K in 9 ps and then to 100 K, and relaxed it. r²SCAN in VASP at 420 eV (PAW, Γ point, dipole correction) then relaxed it for up to 12 steps, towards 0.12 eV/Å. Atoms tagged 0 stayed where the potentials put them, and those tagged 2 moved as one body. A threshold shift is the vacuum step of a blank, which is the same stack with a layer of HfO₂, less this stack's. The learned potential is poor for open 4f shells, so it melted Y in place of Gd, and only the DFT relaxation tells the two apart. There Gd is trivalent, with its 4f electrons held in the core, so their levels are left out of the gap. The learned potential is poor for open 4f shells, so it melted Y in place of Ho, and only the DFT relaxation tells the two apart. There Ho is trivalent, with its 4f electrons held in the core, so their levels are left out of the gap. Our DFT code has no PAW file of Eu, Gd or Yb with 4f in the core, so VASP calculated these cells. The undoped ones are our DFT code's.", "check_against_measurements": "This method missed its check: for six elements, differences between mean shifts were 0.32 V off, where 0.25 was allowed and predicting no change gives 0.44. That supports a large change's direction, and not its size. The other quantities are unchecked. Measured with Gd alone, in other stacks: about −0.35 V from a cap of unknown dose, though +0.11 V without the gate's silicon overlayer (Caraveo-Frescas et al., Applied Physics Letters, 2012). No measured shift was compared for Ho.", "limits": "There is no silicon channel, gate metal or fixed charge, and the layer was put at the interface by hand. The potentials have no explicit long-range electrostatics. PET-MAD's energies favour large dipoles more than r²SCAN's do, so it probably exaggerates differences between layers. The slab's free faces can set its gap. The melt's height is fixed by an assumed volume for each oxide, which the added thickness mostly repeats.", "note": "This is one small glass. Its step scatters from glass to glass by 0.6 to 1.2 V, depending on the layer, so only the mean of many is a prediction. A state's shares are of its weight inside VASP's PAW spheres, and another division would give other shares.", "caution": "Some of these results are doubtful; see the notes after them.", "zero_of_the_shifts": "The blank only adds HfO₂ to HfO₂, which should shift nothing, yet its vacuum step lies 0.26 ± 0.05 V from that of the stack with no layer, for an unknown cause. So the zero of these shifts is unsure by about that much, and those from the blank were mostly more negative than the measured ones. This layer's mean shift is negative from the blank and positive from the stack with no layer, so the calculation doesn't show which way it moves a threshold.", "threshold_shift_of_all_cells_V": {"mean": -0.245, "standard_error": 0.076, "cells": 127, "mean_from_the_stack_with_no_layer": 0.015}, "r2SCAN": {"vacuum_step_hafnia_less_silica_eV": -0.904, "slab_gap_eV": 4.276, "highest_filled_state_shares": {"O": 0.95, "Si": 0.0, "Hf": 0.05, "Gd": 0.0, "Ho": 0.0}, "lowest_empty_state_shares": {"O": 0.14, "Si": 0.0, "Hf": 0.83, "Gd": 0.01, "Ho": 0.02}, "threshold_shift_V": -0.103, "largest_force_left_eV_per_angstrom": 0.095, "dopants": {"Gd": {"effective_coordination_number": 6.29, "oxygen_bond_angstrom": 2.385, "share_of_its_oxygens_on_Si": 0.5, "share_of_its_oxygens_on_Hf": 0.5}, "Ho": {"effective_coordination_number": 5.1, "oxygen_bond_angstrom": 2.239, "share_of_its_oxygens_on_Si": 0.34, "share_of_its_oxygens_on_Hf": 0.69}}, "Si_O_Si_bridges": 42, "oxygens_on_one_Si": 12, "O_O_bonds": 0}, "structure_from_the_learned_potentials": {"cell_angstrom": [10.5, 10.5, 29.0], "elements": "O Si O Si O O O O O O Si O Si O O O O Si O Si O O O Si O O Si O O O O Si Si Si O O Si O Si O O O O O O O Si Si Si O Si O Si Si O Si O O O O Si O Si Si O O O O O O Si O O Hf O O Hf Hf Hf Hf O Hf O O Hf O Hf Hf Hf Hf O Hf O O O Hf O O Hf Hf O O O O O O O O O O O Hf Hf O O O O O Hf O Hf Hf O Hf Hf O O O Hf O O O O O O O Hf O O O O O O O Gd O O O O Ho Ho Gd O Ho O Ho Ho O Ho O O O O O", "tags": "01110011101001001010010001100110000011100011000111010000011110111111101121121222211212222111122112211222212212121121222121121112222112111112121111111111111111111111", "positions_angstrom": [[3.092, 1.121, 7.525], [0.842, 9.329, 10.324], [5.273, 6.32, 9.686], [4.366, 9.789, 11.969], [2.183, 6.984, 5.734], [3.866, 6.94, 7.774], [4.861, 2.663, 10.31], [10.123, 8.575, 9.476], [9.598, 1.961, 12.722], [9.058, 6.115, 8.443], [3.401, 2.087, 10.738], [5.565, 9.463, 7.367], [1.804, 0.98, 8.49], [10.128, 6.379, 10.676], [3.583, 2.873, 5.711], [0.832, 9.074, 6.372], [8.776, 1.466, 10.161], [8.568, 6.41, 6.933], [1.817, 10.057, 9.261], [7.041, 9.083, 7.928], [3.903, 4.361, 8.008], [8.32, 10.246, 12.306], [1.005, 6.893, 8.046], [4.42, 4.039, 6.494], [9.868, 6.897, 6.043], [0.18, 0.008, 11.259], [7.024, 0.54, 12.955], [9.535, 0.22, 5.364], [8.294, 2.97, 7.994], [2.17, 2.083, 9.665], [3.682, 0.622, 11.333], [8.001, 0.454, 5.897], [0.483, 0.132, 6.099], [3.167, 1.306, 5.92], [6.786, 10.088, 5.159], [8.024, 4.979, 6.31], [2.545, 4.768, 11.626], [6.804, 7.274, 11.641], [0.766, 3.999, 15.764], [7.524, 7.674, 7.175], [7.779, 2.079, 5.718], [0.487, 0.898, 7.546], [6.834, 8.672, 9.467], [9.747, 3.847, 10.092], [7.997, 10.326, 7.426], [5.934, 3.531, 6.7], [3.774, 6.914, 6.13], [8.484, 2.969, 9.592], [6.08, 3.111, 11.3], [3.416, 9.356, 13.184], [7.532, 3.424, 6.642], [6.85, 1.829, 11.985], [3.947, 5.738, 8.881], [5.308, 9.598, 5.77], [4.627, 8.132, 5.418], [0.841, 7.464, 6.522], [4.285, 0.281, 5.352], [7.191, 3.676, 10.274], [5.758, 10.107, 12.749], [1.597, 8.287, 11.237], [9.341, 0.852, 11.562], [4.343, 5.45, 5.666], [10.251, 6.978, 9.155], [5.889, 7.673, 10.41], [1.799, 3.2, 14.761], [3.116, 5.604, 12.87], [5.772, 3.94, 12.642], [2.911, 5.348, 10.132], [0.959, 4.618, 11.886], [1.712, 0.873, 5.288], [9.99, 4.87, 11.312], [7.334, 1.188, 14.411], [3.662, 3.11, 21.834], [5.478, 4.44, 17.242], [2.996, 10.012, 17.257], [8.862, 8.356, 23.789], [9.844, 7.192, 15.833], [10.159, 3.105, 23.417], [2.248, 8.358, 22.316], [4.911, 3.106, 23.418], [6.382, 10.106, 22.026], [7.858, 3.068, 19.514], [5.519, 9.613, 15.691], [8.911, 6.605, 21.831], [6.286, 10.144, 19.613], [8.862, 1.358, 23.788], [10.159, 6.605, 23.416], [10.16, 10.105, 23.418], [7.496, 1.356, 22.313], [2.653, 6.495, 16.471], [4.154, 2.942, 17.675], [3.63, 9.964, 15.206], [3.013, 3.181, 11.908], [8.911, 10.105, 21.831], [3.613, 8.359, 23.792], [3.912, 2.99, 19.637], [0.181, 1.229, 16.63], [3.612, 4.862, 23.793], [2.246, 4.859, 22.317], [1.78, 6.512, 19.69], [3.271, 6.522, 18.368], [0.803, 4.856, 23.839], [3.612, 1.359, 23.791], [8.862, 4.857, 23.79], [1.134, 6.608, 22.028], [10.442, 6.157, 19.426], [8.913, 3.106, 21.83], [6.056, 8.355, 23.837], [1.519, 10.184, 14.956], [6.384, 3.105, 22.028], [6.932, 10.21, 17.803], [4.91, 10.105, 23.418], [0.797, 9.75, 16.843], [7.303, 8.214, 20.094], [6.055, 1.356, 23.84], [6.138, 3.58, 15.413], [1.133, 3.106, 22.03], [1.134, 10.108, 22.029], [7.497, 4.856, 22.313], [7.324, 1.32, 20.242], [2.246, 1.357, 22.317], [8.61, 6.682, 19.511], [9.673, 2.691, 19.137], [7.496, 8.356, 22.314], [3.021, 10.133, 19.301], [3.952, 5.053, 15.931], [0.948, 10.422, 18.736], [3.662, 10.107, 21.833], [4.91, 6.605, 23.417], [6.383, 6.605, 22.026], [3.662, 6.609, 21.833], [2.446, 4.706, 20.221], [4.699, 1.0, 19.547], [0.804, 8.356, 23.841], [1.032, 7.692, 17.136], [2.266, 1.674, 19.896], [0.765, 2.01, 18.393], [8.636, 6.929, 17.568], [6.962, 3.009, 17.787], [0.804, 1.355, 23.841], [10.482, 7.499, 13.894], [6.055, 4.855, 23.839], [1.163, 3.68, 17.31], [2.209, 8.402, 20.214], [6.052, 1.3, 16.292], [7.983, 7.102, 14.895], [9.496, 9.1, 16.173], [3.154, 7.846, 15.22], [4.716, 8.888, 19.378], [5.168, 6.722, 19.703], [2.048, 7.586, 13.191], [7.88, 3.446, 13.94], [8.888, 4.994, 12.499], [4.073, 3.606, 14.254], [9.782, 3.528, 15.212], [8.547, 7.27, 12.799], [0.435, 1.517, 14.463], [0.942, 5.625, 15.627], [6.93, 8.207, 16.59], [4.625, 8.63, 10.88], [5.957, 6.432, 17.657], [7.69, 5.029, 20.11], [5.225, 4.49, 19.448], [4.207, 1.404, 14.967]]}, "structure_after_r2SCAN": {"cell_angstrom": [10.5, 10.5, 29.0], "elements": "O Si O Si O O O O O O Si O Si O O O O Si O Si O O O Si O O Si O O O O Si Si Si O O Si O Si O O O O O O O Si Si Si O Si O Si Si O Si O O O O Si O Si Si O O O O O O Si O O Hf O O Hf Hf Hf Hf O Hf O O Hf O Hf Hf Hf Hf O Hf O O O Hf O O Hf Hf O O O O O O O O O O O Hf Hf O O O O O Hf O Hf Hf O Hf Hf O O O Hf O O O O O O O Hf O O O O O O O Gd O O O O Ho Ho Gd O Ho O Ho Ho O Ho O O O O O", "tags": "01110011101001001010010001100110000011100011000111010000011110111111101121121222211212222111122112211222212212121121222121121112222112111112121111111111111111111111", "positions_angstrom": [[3.092, 1.121, 7.525], [0.865, 9.286, 10.269], [5.306, 6.268, 9.652], [4.376, 9.749, 11.83], [2.183, 6.984, 5.734], [3.866, 6.94, 7.774], [4.879, 2.666, 10.173], [10.103, 8.565, 9.453], [9.605, 1.907, 12.629], [9.058, 6.115, 8.443], [3.438, 2.082, 10.651], [5.565, 9.463, 7.367], [1.804, 0.98, 8.49], [10.162, 6.338, 10.652], [3.583, 2.873, 5.711], [0.832, 9.074, 6.372], [8.836, 1.408, 10.081], [8.568, 6.41, 6.933], [1.831, 10.042, 9.221], [7.041, 9.083, 7.928], [3.903, 4.361, 8.008], [8.324, 10.189, 12.181], [1.005, 6.893, 8.046], [4.42, 4.039, 6.494], [9.868, 6.897, 6.043], [0.234, -0.051, 11.245], [7.018, 0.468, 12.833], [9.535, 0.22, 5.364], [8.294, 2.97, 7.994], [2.152, 2.092, 9.646], [3.74, 0.607, 11.2], [8.001, 0.454, 5.897], [0.483, 0.132, 6.099], [3.167, 1.306, 5.92], [6.786, 10.088, 5.159], [8.024, 4.979, 6.31], [2.576, 4.738, 11.588], [6.809, 7.236, 11.611], [0.826, 3.914, 15.582], [7.524, 7.674, 7.175], [7.779, 2.079, 5.718], [0.487, 0.898, 7.546], [6.86, 8.65, 9.458], [9.818, 3.795, 10.036], [7.997, 10.326, 7.426], [5.934, 3.531, 6.7], [3.774, 6.914, 6.13], [8.54, 2.927, 9.568], [6.088, 3.065, 11.198], [3.392, 9.322, 13.012], [7.532, 3.424, 6.642], [6.812, 1.747, 11.857], [3.947, 5.738, 8.881], [5.308, 9.598, 5.77], [4.627, 8.132, 5.418], [0.841, 7.464, 6.522], [4.285, 0.281, 5.352], [7.26, 3.638, 10.255], [5.764, 10.02, 12.624], [1.639, 8.187, 11.088], [9.372, 0.781, 11.485], [4.343, 5.45, 5.666], [10.257, 6.967, 9.148], [5.91, 7.629, 10.371], [1.854, 3.122, 14.576], [3.142, 5.595, 12.811], [5.755, 3.89, 12.524], [2.898, 5.349, 10.102], [0.997, 4.558, 11.855], [1.712, 0.873, 5.288], [10.044, 4.815, 11.258], [7.334, 1.103, 14.287], [3.584, 3.122, 21.48], [5.527, 4.442, 17.031], [3.016, 9.985, 17.028], [8.785, 8.368, 23.435], [9.874, 7.075, 15.669], [10.082, 3.117, 23.063], [2.17, 8.37, 21.962], [4.834, 3.118, 23.065], [6.305, 10.118, 21.673], [7.921, 3.059, 19.282], [5.515, 9.51, 15.502], [8.834, 6.617, 21.477], [6.279, 10.128, 19.338], [8.785, 1.37, 23.435], [10.082, 6.617, 23.063], [10.083, 10.117, 23.064], [7.419, 1.368, 21.959], [2.701, 6.42, 16.237], [4.259, 2.864, 17.36], [3.661, 9.912, 15.013], [3.07, 3.158, 11.84], [8.834, 10.117, 21.478], [3.536, 8.371, 23.438], [3.872, 2.978, 19.303], [0.197, 1.104, 16.379], [3.535, 4.874, 23.439], [2.169, 4.871, 21.963], [1.672, 6.528, 19.277], [3.312, 6.487, 18.1], [0.726, 4.868, 23.485], [3.535, 1.371, 23.438], [8.785, 4.869, 23.436], [1.057, 6.62, 21.674], [10.337, 6.013, 19.211], [8.836, 3.118, 21.477], [5.978, 8.367, 23.483], [1.544, 10.094, 14.745], [6.307, 3.117, 21.674], [6.979, 10.146, 17.557], [4.833, 10.117, 23.064], [0.841, 9.651, 16.621], [7.275, 8.229, 19.793], [5.978, 1.368, 23.486], [6.143, 3.522, 15.23], [1.056, 3.118, 21.676], [1.056, 10.12, 21.675], [7.42, 4.868, 21.96], [7.294, 1.319, 19.912], [2.169, 1.369, 21.963], [8.548, 6.645, 19.252], [9.692, 2.609, 18.859], [7.419, 8.368, 21.96], [3.031, 10.104, 19.07], [4.015, 5.026, 15.722], [0.966, 10.347, 18.492], [3.584, 10.119, 21.479], [4.833, 6.617, 23.063], [6.306, 6.617, 21.672], [3.585, 6.621, 21.479], [2.367, 4.748, 19.877], [4.692, 0.993, 19.23], [0.727, 8.368, 23.487], [1.067, 7.552, 17.075], [2.25, 1.651, 19.612], [0.76, 1.903, 18.13], [8.654, 6.858, 17.323], [7.015, 3.067, 17.572], [0.727, 1.367, 23.487], [10.526, 7.437, 13.755], [5.978, 4.867, 23.485], [1.252, 3.569, 17.115], [2.162, 8.372, 19.884], [6.008, 1.285, 16.18], [8.039, 6.997, 14.72], [9.558, 8.983, 15.99], [3.125, 7.826, 15.043], [4.704, 8.885, 19.129], [5.099, 6.729, 19.422], [2.064, 7.55, 13.054], [7.913, 3.369, 13.826], [8.916, 4.941, 12.409], [4.128, 3.524, 14.118], [9.839, 3.453, 15.066], [8.596, 7.17, 12.672], [0.531, 1.434, 14.267], [0.979, 5.543, 15.462], [6.988, 8.18, 16.368], [4.619, 8.575, 10.758], [6.01, 6.441, 17.439], [7.595, 5.011, 19.808], [5.117, 4.507, 19.148], [4.221, 1.338, 14.735]]}, "notes_on_the_results": {"known_limit": "Where our DFT code holds a lanthanide's 4f shell in the core, it uses pslibrary's PAW files with an added f projector. That projector was set by agreement with VASP, so a repeat in VASP isn't wholly independent. "}, "run_times": ["melt and quench of 2 cells with the learned potential PET-MAD, 64 runs (164 atoms): 2,476 to 5,236 s each on 4 vCPUs (AMD EPYC, Intel Xeon).", "r²SCAN relaxation in VASP, 128 runs (164 atoms): 1,748 to 6,874 s each on 16 vCPUs (AMD EPYC, Intel Xeon).", "HSE06 single point in VASP, 4 runs (164 atoms): 1,313 to 2,103 s each on 16 vCPUs (AMD EPYC, Intel Xeon)."]}